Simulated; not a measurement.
{"formula": "Ba2La4Ti5O18", "space_group": "R3m", "property": "relaxed structure and formation energy", "method": {"name": "r²SCAN", "program": "dft", "known_error": "On oxides and halides in our tests, it missed measured formation enthalpies by 0.07 eV per atom and volumes by 1% on average. Its competing phases and elements may have used any of our builds. Put on one zero, their energies agreed within 0.13 meV per atom in nine of ten, but about one magnetic run in fifty ended in another state."}, "notes": ["A learned potential took the relaxation's first steps, and DFT finished it. No distortion of lower symmetry was looked for, except any that an order of spins or orbitals brings, so the crystal may be unstable against one.", "The hull is built from a list of measured and predicted phases of these elements, in the same method. Most of those were relaxed by a learned potential and then loosely by DFT, which in a few left the potential's cell as it was.", "In our tests the cohesive energies of 22 transition metals missed by 0.4 eV per atom on average, and a compound carries its elements' errors in proportion.", "A label such as Ba1 counts that element's sites, in the structure's order.", "The formation energy is relative to bcc Ba, double hcp La, ω-Ti (lower in r²SCAN than its usual form) and O₂ molecules.", "Our list of phases has no other structure of this formula, so none was compared.", "The relaxed crystal is itself among the listed phases, one from the Materials Project.", "The gap in r²SCAN is typically 20 to 30% too narrow, by our tests."], "structure": {"cell": {"a": 5.572, "c": 40.297}, "sites": [["Ba", "3a", 0, 0, 0], ["Ba", "3a", 0, 0, 0.4492], ["La", "3a", 0, 0, 0.1752], ["La", "3a", 0, 0, 0.2725], ["La", "3a", 0, 0, 0.7225], ["La", "3a", 0, 0, 0.8988], ["Ti", "3a", 0, 0, 0.087], ["Ti", "3a", 0, 0, 0.3617], ["Ti", "3a", 0, 0, 0.5371], ["Ti", "3a", 0, 0, 0.6347], ["Ti", "3a", 0, 0, 0.8111], ["O", "9b", 0.1602, 0.8398, 0.2241], ["O", "9b", 0.166, 0.834, 0.0597], ["O", "9b", 0.1664, 0.8336, 0.7821], ["O", "9b", 0.167, 0.833, 0.6134], ["O", "9b", 0.1682, 0.8318, 0.3379], ["O", "9b", 0.1703, 0.8297, 0.5055]], "relaxed_in": "r²SCAN", "before_relaxation": {"source": "a calculated one from the Materials Project", "space_group": "R3m", "cell": {"a": 5.621, "c": 40.688}, "sites": [["Ba", "3a", 0, 0, 0], ["Ba", "3a", 0, 0, 0.4485], ["La", "3a", 0, 0, 0.1755], ["La", "3a", 0, 0, 0.2714], ["La", "3a", 0, 0, 0.7224], ["La", "3a", 0, 0, 0.8998], ["Ti", "3a", 0, 0, 0.0866], ["Ti", "3a", 0, 0, 0.3613], ["Ti", "3a", 0, 0, 0.5361], ["Ti", "3a", 0, 0, 0.6348], ["Ti", "3a", 0, 0, 0.8105], ["O", "9b", 0.1599, 0.8401, 0.2235], ["O", "9b", 0.1661, 0.8339, 0.0592], ["O", "9b", 0.1656, 0.8344, 0.7812], ["O", "9b", 0.167, 0.833, 0.613], ["O", "9b", 0.1687, 0.8313, 0.3376], ["O", "9b", 0.1696, 0.8304, 0.5047]]}}, "values": {"formation_energy_eV_per_atom": -3.519, "energy_above_hull_meV_per_atom": 54, "cohesive_energy_eV_per_atom": 6.77, "band_gap_eV": 2.89, "gap_is_direct": true, "least_direct_gap_eV": 2.89, "density_g_per_cm3": 6.24, "volume_Å3_per_atom": 12.45, "magnetic_order": "none", "dimensions_of_bonding": 3, "is_polar": true, "nearest_neighbours_Å": {"Ti–O": 1.83, "La–O": 2.49, "Ba–O": 2.68}, "neighbours": {"Ba1 and Ba2": "12 O at 2.68 to 2.89 Å [BaO₁₂ cuboctahedron]", "La1 and La4": "12 O at 2.50 to 2.90 Å", "La2": "12 O (3 at 2.49, 6 at 2.80 and 3 at 3.10 Å) [LaO₁₂ anticuboctahedron]", "La3": "12 O (3 at 2.61, 6 at 2.79 and 3 at 2.89 Å) [LaO₁₂ cuboctahedron]", "Ti1, Ti2, Ti3 and Ti5": "6 O at 1.86 to 2.08 Å [TiO₆ octahedron, uneven bonds, angles 85 to 102°]", "Ti4": "6 O (3 at 1.83 and 3 at 2.17 Å) [TiO₆ octahedron, uneven bonds, angles 79 to 100°]", "O1": "1 Ti at 1.86 Å and 4 La (1 at 2.49, 1 at 2.50 and 2 at 2.81 Å)", "O2 and O3": "2 Ti at 1.94 to 2.05 Å (176 to 179° apart), 2 Ba at 2.78 to 2.89 Å and 2 La at 2.79 to 2.90 Å", "O4": "1 Ti at 1.83 Å, 3 La (1 at 2.51 and 2 at 2.80 Å) and 1 Ba at 2.68 Å", "O5": "2 Ti at 1.88 and 2.17 Å (168° apart), 2 La at 2.61 and 3.10 Å and 2 Ba at 2.79 Å", "O6": "2 Ti at 1.93 and 2.08 Å (178° apart), 3 La (2 at 2.79 and 1 at 2.88 Å) and 1 Ba at 2.80 Å"}, "shortest_distances_of_other_pairs_Å": {"La–Ti": 3.4, "Ba–Ti": 3.41, "La–La": 3.61, "Ba–La": 3.92, "Ti–Ti": 3.94}, "lowest_mixture_of_other_formulas": [{"formula": "BaLa2Ti3O10", "space_group": "P2_1/m", "share_of_atoms": 0.552, "formation_energy_eV_per_atom": -3.571, "structure_is_by_analogy": true}, {"formula": "La2TiO5", "space_group": "Pnma", "share_of_atoms": 0.276, "formation_energy_eV_per_atom": -3.678, "structure_is_from": "the Materials Project"}, {"formula": "BaTiO3", "space_group": "R3m", "share_of_atoms": 0.172, "formation_energy_eV_per_atom": -3.408, "structure_is_from": "the Materials Project"}], "energy_above_that_mixture_meV_per_atom": 54}, "notes_on_the_results": {"notes": ["Through its 12 O, Ba1 shares faces with 7 La and 7 Ti, and corners with 9 Ba. Through its 12 O, Ba2 shares faces with 6 La and 8 Ti, and corners with 9 Ba and 3 La. Through its 12 O, each La shares faces with 1 to 6 Ba, 0 to 6 La and 4 to 8 Ti, and corners with 0 to 3 Ba, 6 to 12 La and 0 to 3 Ti. Through its 6 O, each Ti shares faces with 1 to 4 Ba and 4 to 6 La, and corners with 0 to 3 La and 3 to 6 Ti (Ti–O–Ti 168 to 179°).", "No moments survive from a start with parallel spins.", "The band gap is direct, at Γ."]}, "run_times": {"relaxation_and_ground_state": ["The learned potential PET-MAD, first guess at the structure, which DFT may not use (29 atoms): 19 s on 4 vCPUs (AMD EPYC).", "r²SCAN single point (29 atoms, 32 k-points, spin-polarised): 27 s on 4 vCPUs (AMD EPYC).", "r²SCAN single point (29 atoms, 121 k-points): 10 s on 16 vCPUs (AMD EPYC).", "r²SCAN relaxation (29 atoms, 32 k-points, 8 steps): 18 s on 16 vCPUs (AMD EPYC).", "r²SCAN single point with band energies (29 atoms, 32 k-points, bands at 39 k-points): 22 s on 16 vCPUs (AMD EPYC).", "r²SCAN single point with band energies (29 atoms, 32 k-points, bands at 8 k-points): 19 s on 4 vCPUs (AMD EPYC).", "Together these used 18 vCPU-minutes."]}}